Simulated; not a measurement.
{"film": "amorphous In–Ga–Zn oxide (In:Ga:Zn = 1:2:1)", "defect": "two H in an oxygen vacancy", "series": "Pairs of H in oxygen vacancies in amorphous In–Ga–Zn oxide (In:Ga:Zn = 1:2:1), from site to site", "method": "Plane-wave PAW DFT in our DFT code, at the one k-point (¼, ¼, ¼) and at the film's own fixed lattice. r²SCAN found the structures, with the middle of a smooth cutoff at 330 eV in the searches and then at 540 eV. HSE06, DD-PBE0 and HISS are single points at those structures, at 510 eV. DD-PBE0 has 1/ε∞ = 0.287 of exact exchange, by the film's calculated ε∞, and HISS is a double range-separated hybrid. An even number of electrons was relaxed without spin, and then tested for a lower magnetic state in r²SCAN, but in the hybrids only at saddles with a narrow gap. \"HSE06, relaxed\" is no single point, but has each structure converged again in HSE06. At each charge DFT relaxed starting structures about the site, and for a full shell that stayed there a learned potential proposed more. The lowest form at the site was taken, which needn't be the lowest in the cell. Where hops were searched, it then settled, step by step, into any lower minimum that it reaches with its electrons kept, either over less than 0.2 eV or, if that minimum is no hop away, by a way no higher than its lowest hop. Values are for the settled form unless they say otherwise. At charge 0 only forms with both H on metals were searched, and others may lie lower. At +2, which was searched less widely, the pair is H₂, or one H on metal with a hydroxyl near it. A formation energy has the Fermi level at the conduction edge, counts O from ½O₂ and H from ½H₂ at rest, and has Kumagai and Oba's correction for a charge's images. A level (q/q′) is the Fermi level at which those charges tie. Levels are counted from the same method's conduction edge in the perfect cell, with its atoms at rest, so a negative one is in the gap and a positive one in the band. That edge is at Γ, from a 2×2×2 mesh. Electrons that spread over more than a quarter of the atoms are the band's, and give no value. Atoms' shares and charges, lengths and harmonic wavenumbers are r²SCAN's. A free energy adds the ideal gas and three modes for each atom that comes or goes, and no other change in the film's vibrations or edges. To see whether the glass itself had relaxed, each full shell's form was undone, with any missing O put back in the best of up to 25 holes. A form one hop away wasn't, and may include such a gain. It's the end of one of the lowest few hops, and others may end lower. In, Ga and Zn count as bonded to O within 2.65, 2.35 and 2.5 Å, and to H within 2.45, 2.2 and 2.25. A bond to O is broken or made if it passes that by 0.15 Å on both sides. Coordinates are in Å from the O, the vacant site, the H or the middle of two H.", "film's_making": "The film is modelled by 8 cubic, periodic and stoichiometric cells of 171 atoms, with no surface and no hydrogen of their own. A learned potential cooled each from a melt, at 10 K/ps from 1,900 to 700 K, at no pressure. r²SCAN relaxed the cells to zero pressure, though a cube keeps a shear stress of about 1 GPa, and aged them: it put a vacancy (neutral, and +2) or a proton at each O, or a hydride beside each metal atom, relaxed, undid that and relaxed again, and kept any form that was over 0.04 eV lower with no O–O or metal–metal bond. A wider search can still find lower ones. A sputtered or ALD film isn't made so, and its structure may differ.", "known_errors": "At 34 sites r²SCAN's search was repeated with twice the effort and another seed. Of their 60 forms, 49 kept their energy within 0.05 eV. Seven came out lower, by up to 0.4 eV (about 30% of r²SCAN's gap), and four higher, by up to 0.75. Forms in five compositions were relaxed again in cells eight times as large, in r²SCAN at the lower cutoff and with no new search. Some bare vacancies then gave their electrons to the band, and fell by 0.4 to 1.5 eV (30% of r²SCAN's gap or more), so the small cell can hold forms that a film wouldn't. They were all three neutral ones whose filled level lay within 0.3 eV of the conduction edge, three of 13 from there to 0.7, and seven of nine at +1 within 0.6, but none of 13 deeper forms. With electrons kept at the defect, 39 levels moved by 0.05 eV (root mean square; 4% of that gap), and 81 formation energies by 0.06, but 20 others, in which more than five atoms move over 0.5 Å, by 0.18 (15%). At the same structures, 16 r²SCAN levels differed in VASP by 0.04 eV, and 40 formation energies by 0.07 (root mean squares; 3 and 5% of the gap). From each method's conduction edge, 29 levels lay on average 0.57 eV higher in r²SCAN than in the RPA with G₀W₀'s edge, and 0.40 higher in HSE06 (19 and 14% of G₀W₀'s gap). DD-PBE0's and HISS's differed from the RPA's by 2 and 5% of it (root mean squares), though their gaps are 17% wider.", "lab_check": "We found no measured thermodynamic level or formation energy of this defect in an amorphous film, so those and their trends with composition are unchecked. HSE06's gap of amorphous InGaZnO₄ is 21% under measured ones, and DD-PBE0's and HISS's are 8 to 9% over.", "cell": {"atoms": "In18 Ga36 Zn18 O99", "side_Å": 13.02, "film's_density_g/cm³": 5.66}, "site": "cell 6, site 161 (InGaZn), an O that was chosen at random, apart from its cell's others", "that_O_in_the_perfect_film": {"its_metals_(and_how_many_O_each_has)": "Ga at 1.85 Å (5 O), Zn at 1.94 Å (4 O), In at 2.27 Å (5 O)", "Bader_charge_e": -1.31, "electron's_potential_energy_over_the_mean_at_O_eV": 0.33, "atoms_within_3.5_Å_xyz": "O 0.00 0.00 0.00; Ga -1.54 0.78 -0.65; Zn -0.32 -0.74 1.76; In 2.25 -0.12 -0.29; O -0.15 0.88 2.79; O -0.73 2.14 -1.95; Ga -0.56 2.35 1.84; O -1.88 2.37 0.42; O 1.99 -1.91 -1.32; O 2.14 1.42 -1.67; O 2.66 -0.13 1.77; O -2.37 0.06 -2.22; O 0.88 -2.19 2.27; Ga 0.72 1.41 -2.90; O -3.42 0.20 0.20; O -2.03 -1.45 2.40"}, "cell's_gap_eV": {"r²SCAN": 1.63, "HSE06": 2.75, "DD-PBE0": 3.81, "HISS": 3.72, "HSE06, relaxed": 2.82}, "calculated_static_permittivity_in_the_correction": 12.2, "charges": [{"charge": "+2", "starting_structures": "31, of which 1 went to another place or bonding", "hydrogen_is": "one H on metal and a hydroxyl", "hydrogen": [{"nearest_O_Å": 2.933, "its_metals": "Ga at 1.67 Å (4 O), Zn at 1.77 Å (3 O)", "other_H_Å": 4.246, "Bader_charge_e": -0.45}, {"nearest_O_Å": 1.002, "next_O_Å": 1.64, "between_those_O_Å": 2.63, "nearest_O's_metals": "Ga at 1.84 Å (4 O), In at 2.11 Å (6 O)", "other_H_Å": 4.246, "Bader_charge_e": 0.63}], "from_the_chosen_site_Å": 1.84, "film's_change": {"furthest_move": "Ga by 1.04 Å", "move_over_0.5_Å": "2 Ga and 1 In", "bonds_broken": "2 Ga–O", "bonds_made": "2 Ga–O"}, "atoms_within_3.5_Å_xyz": "O 0.19 1.31 0.18; Ga -0.29 0.80 1.87; H -1.03 -1.85 -0.16; H 1.03 1.85 0.16; O -1.23 0.28 -2.22; Ga -2.22 -0.92 -0.86; O 1.70 -0.44 -1.92; O -2.55 0.75 0.01; O -0.35 -0.89 2.52; In -1.26 2.17 -1.10; Zn -0.82 -2.42 1.49; Ga 0.25 -0.39 -3.15; O 1.49 1.15 2.57; In 2.39 -2.01 -0.75; O 2.27 -1.87 1.36", "H's_wavenumbers_cm⁻¹": [2966, 1562, 1279, 915, 892, 617], "formation_energy_eV": {"r²SCAN": 2.44, "HSE06": 2.76, "DD-PBE0": 3.67, "HISS": 3.77, "HSE06, relaxed": 2.84}, "of_which_the_images'_correction_in_r²SCAN_eV": 0.39, "to_add_for_a_free_energy_eV": {"for its O, against 0.2 bar of O₂": {"100 °C": -0.38}, "for its H, against 0.05 bar of H₂": {"100 °C": 0.74}, "note": "Those two gases can't be in equilibrium together. In H₂, water sets a far lower potential for O, which wasn't calculated."}}, {"charge": "+1", "starting_structures": "2, of which 1 gave electrons to the conduction band", "hydrogen_is": "H₂", "hydrogen": [{"nearest_O_Å": 2.444, "other_H_Å": 0.748, "Bader_charge_e": 0.0}, {"nearest_O_Å": 2.416, "other_H_Å": 0.748, "Bader_charge_e": -0.02}], "trapped_electrons": {"of_the_highest_filled_level": "Ga with 4 O has 32% (and gains 0.52 e), Zn with 3 O has 13% (and gains 0.14 e)", "closest_of_those_metals": "Ga–Zn at 3.13 Å, against 3.11 in the perfect film"}, "from_the_chosen_site_Å": 2.53, "film's_change": {"furthest_move": "In by 0.62 Å", "move_over_0.5_Å": "1 In"}, "trapped_electrons'_Kohn–Sham_level_eV": {"r²SCAN": -1.09, "HSE06": -1.72, "DD-PBE0": -2.69, "HISS": -2.37, "HSE06, relaxed": -1.71}, "formation_energy_eV": {"r²SCAN": 4.4, "HSE06": 4.59, "DD-PBE0": 5.08, "HISS": 5.25, "HSE06, relaxed": 4.62}, "of_which_the_images'_correction_in_r²SCAN_eV": 0.12}, {"charge": "0", "starting_structures": "36", "hydrogen_is": "two H on metals", "hydrogen": [{"nearest_O_Å": 2.585, "its_metals": "Zn at 1.80 Å (3 O), In at 1.80 Å (4 O)", "other_H_Å": 2.054, "Bader_charge_e": -0.42}, {"nearest_O_Å": 2.757, "its_metals": "Ga at 1.58 Å (4 O), Zn at 1.89 Å (3 O)", "other_H_Å": 2.054, "Bader_charge_e": -0.41}], "from_the_chosen_site_Å": 0.31, "film's_change": {"furthest_move": "O by 0.43 Å"}, "atoms_within_3.5_Å_xyz": "H 0.97 0.22 0.25; H -0.97 -0.22 -0.25; Zn -0.18 -0.47 1.44; Ga -1.86 0.95 -0.83; In 2.62 0.07 -0.44; O -0.15 1.11 2.53; O 0.98 -1.88 2.13; O 2.06 -1.68 -1.54; O -1.94 -1.18 2.16; Ga -0.62 2.60 1.64; O -0.75 2.24 -2.08; O -1.93 2.57 0.24; O 2.22 1.61 -1.89", "H's_wavenumbers_cm⁻¹": [1870, 1611, 850, 757, 631, 551], "formation_energy_eV": {"r²SCAN": 3.62, "HSE06": 3.52, "DD-PBE0": 3.54, "HISS": 3.71, "HSE06, relaxed": 3.51}, "to_add_for_a_free_energy_eV": {"for its O, against 0.2 bar of O₂": {"100 °C": -0.38}, "for its H, against 0.05 bar of H₂": {"100 °C": 0.62, "250 °C": 0.86}, "note": "Those two gases can't be in equilibrium together. In H₂, water sets a far lower potential for O, which wasn't calculated."}}], "level_(+2/0)_from_the_conduction_edge_eV": {"r²SCAN": 0.59, "HSE06": 0.38, "DD-PBE0": -0.07, "HISS": -0.03, "HSE06, relaxed": 0.33}, "stable_charge_at_the_conduction_edge,_before_any_hop": {"r²SCAN": "+2", "HSE06": "+2", "DD-PBE0": "0", "HISS": "0", "HSE06, relaxed": "+2"}, "those_methods_agree_on_it": false, "formation_energy_of_this_site's_vacancy_with_no_H,_before_any_settling_elsewhere,_by_charge_eV": {"+2": {"r²SCAN": 4.29, "HSE06": 4.54, "DD-PBE0": 5.47, "HISS": 5.52, "HSE06, relaxed": 4.62}, "0": {"r²SCAN": 3.55, "HSE06": 3.39, "DD-PBE0": 3.45, "HISS": 3.75, "HSE06, relaxed": 3.39}}, "energy_of_filling_it_from_H₂,_for_each_H,_with_electrons_at_the_conduction_edge_eV": {"from charge 0 to 0": {"r²SCAN": 0.03, "HSE06": 0.07, "DD-PBE0": 0.04, "HISS": -0.02, "HSE06, relaxed": 0.06}, "from charge +2 to 0": {"r²SCAN": -0.34, "HSE06": -0.51, "DD-PBE0": -0.97, "HISS": -0.91, "HSE06, relaxed": -0.55}}, "note_on_the_runs": "A run of rough relaxations has up to four, with the time of all and the steps of the longest.", "run_times": ["rough r²SCAN relaxations of a search, in our DFT code, 22 runs (171 to 172 atoms): 49 to 587 s each on 8 vCPUs (AMD EPYC, Intel Xeon).", "relaxations with a learned potential, and not DFT, 2 runs (172 atoms): 6 to 7 s each on one shared H100.", "r²SCAN relaxation and single point, in our DFT code, 4 runs (171 to 172 atoms): 257 to 343 s each on 8 vCPUs (AMD EPYC).", "single points in HSE06, DD-PBE0, HISS, with the search for lower states, in our DFT code, 4 runs (171 to 172 atoms): 39 to 86 s each on one H200.", "HSE06 relaxation and single point, in our DFT code, 4 runs (171 to 172 atoms): 23 to 49 s each on one H200.", "r²SCAN force constants by finite differences, in our DFT code, 3 runs (171 to 172 atoms): 363 to 908 s each on 8 vCPUs (AMD EPYC).", "the molecule O₂ in each method, in our DFT code (2 atoms): 88 s on one H200.", "the molecule H₂ in each method, in our DFT code (2 atoms): 43 s on one H200.", "single points in r²SCAN, HSE06, DD-PBE0, HISS, with the search for lower states, in our DFT code (171 atoms): 139 s on one H200.", "single points in HSE06, with the search for lower states, in our DFT code (171 atoms): 38 s on one H200."]}